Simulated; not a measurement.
{"property": "adsorption energy", "adsorbate": "Co(CO)3(NO)", "adsorbate_name": "tricarbonyl(nitrosyl)cobalt", "adsorbate_formula": "C3CoNO4", "surface": "α-cristobalite SiO₂(101) with 4.9 single silanols per nm²", "series": ["Adsorption of compounds of Co on α-cristobalite SiO₂(101) with 4.9 single silanols per nm², changing the ligands", "Adsorption of Co(CO)3(NO) on hydroxylated crystalline oxides, changing the oxide", "Adsorption of Co(CO)3(NO) on hydroxylated SiO₂, changing its form and face", "Adsorption of Co(CO)3(NO) on the metals, nitrides and oxides that meet in selective deposition, changing the surface"], "definition": "The energy of the slab with one adsorbate, less those of the relaxed clean slab and the free adsorbate, so that a negative one means binding. It has no zero-point, thermal or spin–orbit term.", "method": "Plane-wave PAW DFT, with a dipole correction and Gaussian smearing of 0.01 eV, extrapolated to none. r²SCAN+rVV10 relaxed the slabs at a cutoff of 570 eV with the Γ point. rev-vdW-DF2, RPBE-D3, HSE06-D3 and ωB97M-V are self-consistent single points on those structures, at 510 eV (570 for ωB97M-V). D3 is the dftd3 library's, with zero damping for RPBE and Becke–Johnson damping for HSE06. The free adsorbate is in a box, at Γ, relaxed from a conformer that the learned potential OrbMol chose. The DFT code's cutoffs are the middle of a smooth edge, and its single points have its search for lower electronic states. The slab's runs have no spin, and that with the adsorbate was tested for a magnetic state.", "slab": "The slab was cut from the bulk crystal, with two sheets of tetrahedra. Its lowest layers are held at the bulk's places, and their cut bonds are capped with H. Its top was annealed with the learned potential PET-MAD-S 1.6, and r²SCAN+rVV10 then chose among several forms. Its cell has 64 O, 32 Si and 16 H, and one adsorbate on one side, which is 0.61 per nm².", "search": "The learned potential PET-MAD with D3 and another learned potential proposed poses from 240 starts and 48 further moves. DFT took a few steps in 10 trials, and went on to relax 4. The search was for the whole molecule, and didn't look for its reactions, whose products may lie much lower. Starts were put in contact, so a barrier may lie between the gas and a structure here.", "known_errors": "Against 14 measured energies of small molecules on hydroxylated silica, r²SCAN+rVV10 failed our check. It missed them by 0.51 eV on average (95% of their mean), mostly binding too strongly, and changes between like cases by 0.30 eV (326%). The other methods' errors in the energies were 83% in rev-vdW-DF2, 78% in RPBE-D3, 101% in HSE06-D3 and 93% in ωB97M-V. All but one of those cases set a powder against the best site of a small patch of glass, which has deep hollows and strained Si. They leave out additions across a Si–O bond, by a rule made after the first results. On quartz, the one crystal, r²SCAN+rVV10's error was 5%. None of those adsorbates had Co. In 76 adsorptions of molecules on silicon and, less often, its oxide and nitride, mostly weak ones, the mean differences from our values corrected to CCSD(T) were 8% (0.05 eV) for r²SCAN+rVV10, 10% for rev-vdW-DF2, 12% for ωB97M-V, 15% for RPBE-D3 and 17% for HSE06-D3. In 70 random cases, two searches that were at least as thorough as this one differed by over 0.05 eV in five (by up to 1.2 eV, or about 50%), and in a sixth only one of them found a minimum with the molecule whole. So a lower structure is missed in a few per cent or more. In 25 cases, 1.3 to 2 times the area moved the energy by 0.02 eV on average (1%), and 0.19 at most. In 27 cases on nine crystalline faces, a slab half as thick again moved it by 0.01 eV on average (1%) and 0.08 at most, but on rutile TiO₂(110) the thickness moved it by up to 0.3 eV (12%).", "adsorption_energy_eV": {"r²SCAN+rVV10": -0.53, "rev-vdW-DF2": -0.4, "RPBE-D3": -0.4, "HSE06-D3": -0.51, "ωB97M-V": -0.51}, "agreement": "The 5 functionals agree on the sign. They span 0.13 eV, or 25% of r²SCAN+rVV10's value.", "log10_of_the_desorption_rate_per_s": {"about": "Only an estimate, which takes the binding energy for the barrier. Its prefactor of 1e16 per second is assumed, and could be off by two or three powers of ten. Each 0.1 eV of error in the energy is about another, and r²SCAN+rVV10 mostly binds too strongly, so the true rate is probably higher, and may lie outside the range. A reaction may come first.", "150 °C": {"r²SCAN+rVV10": 10, "range_over_the_functionals": [10, 11]}, "300 °C": {"r²SCAN+rVV10": 11, "range_over_the_functionals": [11, 12]}}, "in_r²SCAN+rVV10": {"geometry": {"about": "A bond here is a distance within 0.4 Å of the sum of two covalent radii, or 0.3 Å with H.", "binding": "No atom of it is within bonding distance of the surface. It accepts 1 hydrogen bond.", "hydrogen_bonds_ang": [{"surface O–H···O": 2.06}], "height_of_its_lowest_O_over_the_outermost_O_ang": 1.06, "its_most_changed_bonds_free_and_adsorbed_ang": {"Co–C": [[1.782, 1.772], [1.782, 1.786], [1.782, 1.781]]}, "largest_move_in_the_slab_but_for_H_ang": {"O": 0.12}, "shortest_distance_to_its_periodic_images_ang": 8.23}, "parts_of_the_energy_eV": {"straining_the_slab": 0.03, "straining_the_adsorbate": 0.01, "joining_the_two_in_those_shapes": -0.57}, "rVV10's_term_within_the_whole_eV": -0.32, "bader_charges_e": {"net_on_the_adsorbate's_atoms": 0.0, "at_its_closest_bonds_before_and_after": {"surface H (which had bonds to 1 O)": [0.62, 0.63], "adsorbate O (which had bonds to 1 C)": [-1.18, -1.21]}}, "dipole_of_the_free_adsorbate_debye": 0.54, "shift_of_the_vacuum_level_on_adsorption_eV": -0.04, "other_relaxed_structures": [{"binding": "No atom of it is within bonding distance of the surface, and it has no ordinary hydrogen bond.", "energy_from_the_same_zero_eV": -0.52}], "structure": {"about": "In Å, from the slab's nearest atom, with z along the outward normal.", "cell_ang": [[12.857, 0.0, 0.0], [-2.052, 12.692, 0.0], [0.0, 0.0, 29.0]], "adsorbate": ["Co 3.76 1.22 1.66", "C 2.43 0.09 1.37", "O 1.56 -0.63 1.19", "C 3.71 1.42 3.43", "O 3.70 1.54 4.56", "C 3.11 2.78 1.10", "O 2.72 3.80 0.75", "N 5.24 0.84 1.06", "O 6.29 0.60 0.66"], "nearest_atoms_of_the_slab": ["H 0.00 0.00 0.00", "H 0.87 -2.79 -0.31", "O -0.54 0.70 -0.37", "H 2.57 6.63 -0.32", "O 3.32 -2.58 -0.39", "O 5.52 3.56 -0.71", "O 4.87 -0.82 -1.71", "O 6.04 1.52 -2.33", "H 6.46 3.56 -0.44", "O 2.31 4.71 -2.31", "O 9.21 0.40 -0.71", "O 1.14 2.36 -1.70", "O -0.03 -2.83 -0.66", "Si 5.93 -0.05 -2.66", "O 2.28 -0.98 -2.14", "O 1.69 6.76 -0.71", "O 3.67 2.53 -2.34", "O 7.40 -0.65 -2.38", "Si 2.20 3.13 -2.65", "H 5.34 6.10 -0.22", "H 9.01 2.89 -0.25", "Si 5.23 2.90 -2.17", "Si 3.61 -1.84 -1.81", "H 3.65 -3.48 -0.29"]}}, "orbital_levels_from_the_vacuum_eV": {"about": "A thin slab's edges differ from a thick crystal's, and may be those of either face. An empty level within 1.2 eV of the vacuum is left out.", "r²SCAN+rVV10": {"clean_slab_over_the_whole_zone": {"highest_filled": -8.31, "lowest_empty": -1.59}, "free_adsorbate": {"highest_filled": -6.6, "lowest_empty": -3.25}, "with_the_adsorbate_on_the_mesh": {"highest_filled": -6.66, "lowest_empty": -3.34, "shares_of_those_on_the_adsorbate": [0.99, 0.99]}}, "HSE06": {"clean_slab_over_the_whole_zone": {"highest_filled": -9.17, "lowest_empty": -1.4}, "free_adsorbate": {"highest_filled": -7.08, "lowest_empty": -2.65}, "with_the_adsorbate_on_the_mesh": {"highest_filled": -7.08, "lowest_empty": -2.7, "shares_of_those_on_the_adsorbate": [0.99, 0.99]}}}, "runs_below": "They are those on the slab with its adsorbate, and any that ran out of memory. The references' had like inputs, and are left out with their warnings. The first steps were stopped after six on purpose, which the DFT code can call a failure.", "run_times": ["relaxations with a learned potential, and not DFT (121 atoms): 40 s on one shared H100.", "search for poses with the learned potential PET-MAD-S 1.6.0 and D3 (121 atoms): 1,375 s on 16 vCPUs (AMD EPYC).", "r²SCAN+rVV10 first steps from several poses in the DFT code, 3 runs (121 atoms): 221 to 466 s each on 8 vCPUs (AMD EPYC).", "r²SCAN+rVV10 relaxation, 4 runs (121 atoms): 217 to 369 s each on 8 vCPUs (AMD EPYC, Intel Xeon).", "run in the DFT code that needed more memory, 3 runs: 147 to 203 s each on 8 vCPUs (AMD EPYC).", "r²SCAN+rVV10 single point, 3 runs (121 atoms): 160 to 208 s each on 16 vCPUs (AMD EPYC).", "rev-vdW-DF2 and RPBE single points (121 atoms): 61 s on 8 vCPUs (AMD EPYC).", "HSE06 single point (121 atoms): 21 s on one H200.", "ωB97M-V single point (121 atoms): 54 s on one H200."]}